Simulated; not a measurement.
{"formula": "Ni2Ta9S6", "space_group": "P-62m", "property": "phonon-limited electrical resistivity", "method": {"name": "An attempt at harmonic phonons and their coupling to the electrons by linear response in PBEsol, with spin–orbit coupling, and then at the Boltzmann equation, whose result our own script scales to the converged plasma energy", "program": "dft"}, "notes": ["The second relaxation has no spin–orbit coupling.", "It's in PBEsol since we don't run r²SCAN's linear response with spin–orbit coupling."], "caution": "Some of these results are doubtful; see the notes after them.", "structure": {"cell": {"a": 10.145, "c": 3.387}, "sites": [["Ni", "2c", "1/3", "2/3", 0], ["Ta", "3f", 0.4538, 0, 0], ["Ta", "6k", 0.199, 0.737, 0.5], ["S", "3f", 0.7037, 0, 0], ["S", "3g", 0.2712, 0, 0.5]], "relaxed_in": "r²SCAN", "starting_structure": "a calculated one from the Materials Project"}, "values": {"resistivity_300K_microohm_cm": null}, "ground_state": {"method": "r²SCAN", "program": "dft", "energy_above_hull_meV_per_atom": 0, "magnetic_order": "none"}, "notes_on_the_results": {"notes": ["No value is given. It is a semimetal or a poor metal, with a plasma energy of 1.4 eV in PBEsol, whose few carriers depend too much on the functional and the mesh.", "The run's numbers follow all the same. They may be far off.", "The DFT code relaxed the crystal again in PBEsol, where its volume is 2.1% smaller. Linear response gave its harmonic phonons and their coupling to the electrons, with spin–orbit coupling, on a mesh that stands for a supercell 13 Å wide. The electrons' smearing of 0.4 eV, with which the phonons were calculated, can hide a weak charge-density wave. For the sums over the Fermi surface, the phonons and their coupling were interpolated onto a much denser mesh.", "By the Boltzmann equation, phonons give a perfect crystal 248 μΩ cm at 300 K, as the inverse of its mean conductivity. It is 814 in the plane of a and b, and 103 along c.", "Carriers, in PBEsol: a plasma energy of 1.40 eV, 0.41 states per eV per atom at the Fermi level, and a root mean square speed of 0.18 × 10⁶ m/s. The plasma energy is a root mean square over directions. It is 0.767 in the plane of a and b, and 2.17 along c.", "Scattering: λ = 0.42, and λ_tr = 0.44 with each collision counted by how much it turns the current. Half of λ_tr comes from phonons under 14.6 meV. The lifetime, by Drude's formula, is 10.0 fs.", "In μΩ cm, the resistivity is 1207 λ_tr over the square of the plasma energy in eV, times 0.95 for how fully 300 K excites the phonons, and times 0.96 for the rest: the current favours the states that scatter least, and the bands change within kT of the Fermi level. With only the temperature and the phonons' excitation changed, as in Ziman's formula, it rises by 0.365% per K at 300 K, and falls to 39.8 μΩ cm at 77 K, where that formula errs high. Half of the resistivity at 77 K comes from phonons under 13.1 meV.", "The mean free path, weighted by the current, is 2.14 nm. That is so short that a real crystal's resistivity would begin to saturate, below this value. A square wire 8 nm wide along c, the best of three directions at right angles, would have 112 μΩ cm, if its walls scatter every electron diffusely. Wires in other directions may differ: in our two tests on cubic metals, they gave up to 7% more in NiAl, and about twice as much in ReO₃.", "By Drude's formula, the resistivity is scaled from the plasma energy on the Fermi surface's mesh to the converged one. The mean free path isn't scaled, and its change with the mesh isn't given. With an eighth of the points on the mesh for the Fermi surface, the resistivity comes out 1% lower, and changes by up to 3% along single directions, and the wire's differs by 1%. The full mesh's density of states is within 3% of the converged one. The phonons' own mesh wasn't refined."], "on_the_method": {"known_error": "In our tests on 16 heavy metals it gave 0.6 to 1.3 times the measured resistivities, and typically 0.85 times. Those runs had passed the checks that this one failed."}}, "run_times": {"this_property": ["PBEsol single point, 2 runs (17 atoms): 15 s (63 k-points) and 39 s (375 k-points) on 4 vCPUs (Intel Xeon).", "PBEsol relaxation (17 atoms, 176 k-points, 7 steps): 20 s on 16 vCPUs (Intel Xeon).", "PBEsol+SOC DFPT electron–phonon coupling with its ground state, Boltzmann resistivity and Eliashberg equations (17 atoms, 128 k-points, 16-point q-mesh, 3,456-point fine k- and q-mesh): 2.3 h on 60 vCPUs (Intel Xeon).", "Together these used 139 vCPU-hours."]}}